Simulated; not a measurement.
{"formula": "RbTbS2", "space_group": "R-3m", "property": "band gap", "method": {"name": "HSE06, without phonons or spin–orbit coupling", "program": "our DFT code", "known_error": "In our tests on six semiconductors with 4f electrons in the core, HSE06's gap was narrower than the measured one, mostly an edge of absorption, by 0.35 eV on average and by up to 0.6."}, "notes": ["Real 4f levels can lie within the gap, and absorb light below it.", "Coordinates of k are in the reciprocal axes of the conventional cell.", "The remaining notes are on the crystal's structure and ground state.", "Tb is calculated as trivalent, with its 4f electrons held in the core, so their moment and levels are left out. Its PAW file is pslibrary's, regenerated with an added f projector that was set by agreement with VASP."], "structure": {"cell": {"a": 4.058, "c": 22.838}, "sites": [["Rb", "3a", 0, 0, 0], ["Tb", "3b", 0, 0, 0.5], ["S", "6c", 0, 0, 0.2315]], "relaxed_in": "r²SCAN+rVV10", "starting_structure": "a measured one from the Crystallography Open Database"}, "values": {"band_gap_eV": 3.17, "gap_type": "indirect", "valence_top_at": "Γ", "conduction_bottom_at": "zone-boundary point k = (0, 0.5, 1)", "least_direct_gap_eV": 3.87, "least_direct_gap_at": "zone-boundary point k = (0, 0.5, 1)"}, "ground_state": {"method": "r²SCAN+rVV10", "program": "our DFT code", "energy_above_hull_meV_per_atom": 0, "band_gap_eV": 2.58, "magnetic_order_without_4f_moments": "none"}, "run_times": {"this_property": ["Our DFT code, HSE06 single point with band energies (4 atoms, 100 k-points, bands at 2 k-points): 22 s on 16 vCPUs (AMD EPYC)."]}}